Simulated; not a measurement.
{"formula": "BeSe", "space_group": "F-43m", "property": "relaxed structure and ground state", "method": {"name": "r²SCAN+D4", "program": "dft", "in_general": "The crystal is relaxed with density functional theory in a plane-wave PAW code, using r²SCAN+D4, with spin. That is r²SCAN, a meta-GGA functional, with the D4 correction for dispersion forces. DFT starts from a learned potential's guess (PET-MAD or PET-OMat) where that lies near the starting structure, and from the starting structure too where the guess goes far. A few collinear magnetic orders are tried wherever a moment survives, and the relaxation keeps the starting symmetry unless such an order lowers it. All this is at 0 K, for perfectly ordered crystals, without zero-point energy, spin–orbit coupling or a Hubbard U. D4 adds an attraction between pairs of atoms, whose strength goes by their elements, their numbers of neighbours and their estimated charges, and a term for triples. For many elements the pairs' strength can change abruptly with the number of neighbours, which put steps of up to 40 meV per atom in the energies of their measured crystals as we scaled the cells. Such steps turned up with Be, Na, Mg, K, Ca, Cr, Mn, Fe, Co, Ni, Rb, Sr, Tc, Ru, Pd, In, Sn, Cs, Ba, Eu, Re, Os, Tl and Pb, though seldom with some of them. Smaller ones, of up to about 7 meV per atom, also turned up with some of the other elements, most often Mo and W."}, "notes": ["The dispersion term of r²SCAN+D4 can change abruptly with an atom's number of neighbours. As we scaled measured crystals' cells, this put steps of up to 23 meV per atom in the energies of some with Be. We didn't check this crystal or its elements' references for such a step. One could make its cell and energy wrong."], "structure": {"cell": {"a": 5.144}, "sites": [["Be", "4a", 0, 0, 0], ["Se", "4c", 0.25, 0.25, 0.25]], "relaxed_in": "r²SCAN+D4", "starting_structure": "a calculated one from the Materials Project", "before_relaxation": {"space_group": "F-43m", "cell": {"a": 5.168}, "sites": [["Be", "4a", 0, 0, 0], ["Se", "4c", 0.25, 0.25, 0.25]]}}, "values": {"volume_Å3_per_atom": 17.02, "density_g_per_cm3": 4.29, "formation_energy_eV_per_atom": -0.954, "band_gap_eV": 3.1, "least_direct_gap_eV": 5.12, "magnetic_order": "none"}, "notes_on_the_results": {"notes": ["Relaxed BeSe: space group F-43m, 2 atoms in the primitive cell, 17.02 Å³ per atom, 4.29 g/cm³", "Neighbours: Be has 4 Se at 2.23 Å [BeSe₄ tetrahedron]. Se has 4 Be at 2.23 Å. The shortest Be–Be distance is 3.64 Å.", "Formation energy: −0.954 eV per atom, from hcp Be (space group P6_3/mmc) and trigonal Se (space group P3_121).", "Magnetism: no moments survive from a start with parallel spins.", "Band gap (r²SCAN+D4): 3.10 eV, indirect, from Γ to X. The least direct gap is 5.12 eV, at Γ."]}, "run_times": {"this_calculation": ["r²SCAN+D4 single point, 2 runs (2 atoms): 1 s (10×10×10 k-mesh) and 7 s (7×7×7 k-mesh, spin-polarised) on 4 vCPUs.", "r²SCAN+D4 relaxation (2 atoms, 7×7×7 k-mesh, 4 steps): 6 s on 4 vCPUs (Intel Xeon).", "r²SCAN+D4 single point with band energies, 2 runs (2 atoms, 7×7×7 k-mesh): 3 s (bands at 11 k-points) and 4 s (bands at 68 k-points) on 4 vCPUs (Intel Xeon).", "Together these used 84 vCPU-seconds."]}}